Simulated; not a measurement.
{"material": "amorphous SiO₂/largely crystalline HfO₂ with an oxide layer of 50% Dy and 50% Li", "family": "dipole layers between amorphous silica and largely crystalline hafnia", "design": {"dopant": "Li", "codopant": "Dy", "share": 50}, "added_cations_1e14_per_cm2": {"Dy": 3.63, "Li": 3.63}, "method": "Learned potentials made this structure. NEP89 quenched the two films, and PET-MAD relaxed them, and then, with every mass set to 25 u, melted the middle of the stack at 5000 K, held it at 3200 K for 4.5 ps, cooled it to 1400 K in 9 ps and then to 100 K, and relaxed it. r²SCAN in our DFT code at 500 eV (PAW, Γ point, dipole correction) then relaxed it for up to 12 steps, towards 0.12 eV/Å. Atoms tagged 0 stayed where the potentials put them, and those tagged 2 moved as one body. The undoped stacks' and crystalline oxides' values were calculated beforehand in our DFT code, with the same PAW files. A threshold shift is the vacuum step of a blank, which is the same stack with a layer of HfO₂, less this stack's. The learned potential is poor for open 4f shells, so it melted Y in place of Dy, and only the DFT relaxation tells the two apart. There Dy is trivalent, with its 4f electrons held in the core, so their levels are left out of the gap.", "check_against_measurements": "This method missed its check: for six elements, differences between mean shifts were 0.32 V off, where 0.25 was allowed and predicting no change gives 0.44. That supports a large change's direction, and not its size. The other quantities are unchecked. Measured with Dy alone, in other stacks: about −0.25 V from a 1 nm cap, of which an unknown share reached the interface (Van Elshocht et al., Journal of Vacuum Science and Technology B 27, 209, 2009). No measured shift was compared for Li.", "limits": "There is no silicon channel, gate metal or fixed charge, and the layer was put at the interface by hand. The potentials have no explicit long-range electrostatics. PET-MAD's energies favour large dipoles more than r²SCAN's do, so it probably exaggerates differences between layers. The slab's free faces can set its gap. The melt's height is fixed by an assumed volume for each oxide, which the added thickness mostly repeats.", "note": "This is one small glass. Its step scatters from glass to glass by 0.6 to 1.2 V, depending on the layer, so only the mean of many is a prediction. A state's shares are as our DFT code divides it among the atoms, and another division would give other shares.", "caution": "Some of these results are doubtful; see the notes after them.", "zero_of_the_shifts": "The blank only adds HfO₂ to HfO₂, which should shift nothing, yet its vacuum step lies 0.26 ± 0.05 V from that of the stack with no layer, for an unknown cause. So the zero of these shifts is unsure by about that much, and those from the blank were mostly more negative than the measured ones.", "threshold_shift_of_all_cells_V": {"mean": -0.614, "standard_error": 0.071, "cells": 128, "mean_from_the_stack_with_no_layer": -0.349}, "r2SCAN": {"vacuum_step_hafnia_less_silica_eV": -1.617, "slab_gap_eV": 3.453, "highest_filled_state_shares": {"Si": 0.04, "O": 0.93, "Hf": 0.0, "Dy": 0.0, "Li": 0.02}, "lowest_empty_state_shares": {"Si": 0.0, "O": 0.4, "Hf": 0.6, "Dy": 0.0, "Li": 0.0}, "threshold_shift_V": -0.525, "largest_force_left_eV_per_angstrom": 0.087, "dopants": {"Dy": {"effective_coordination_number": 4.84, "oxygen_bond_angstrom": 2.266, "share_of_its_oxygens_on_Si": 0.6, "share_of_its_oxygens_on_Hf": 0.5}, "Li": {"effective_coordination_number": 3.13, "oxygen_bond_angstrom": 1.939, "share_of_its_oxygens_on_Si": 0.46, "share_of_its_oxygens_on_Hf": 0.77}}, "Si_O_Si_bridges": 41, "oxygens_on_one_Si": 15, "O_O_bonds": 0}, "structure_from_the_learned_potentials": {"cell_angstrom": [10.5, 10.5, 28.0], "elements": "Si Si O O O Si O Si Si O O Si O O Si O O O O O O Si O O Si Si Si Si O O O Si O O O O Si O Si O O O O O Si O O O Si O O Si O Si O O Si O O O Si O Si O O O O O Si O Si O Hf O Hf O O O O O O O O O Hf Hf Hf Hf O O O O O O O Hf Hf Hf O O O O O Hf Hf O O O O Hf O Hf O O O Hf O Hf Hf O Hf O O Hf O O O O Hf Hf Hf O Hf O O O O O Hf O Hf O O O Dy O Dy O Li Li Li O O Dy Dy O O O Li O", "tags": "1101001110111000010010110100001001100010000000110111110001011111001110111111111111212121212221121122212222212222121221221212122121211121211112221111111111111111", "positions_angstrom": [[9.823, 5.343, 12.754], [5.803, 7.566, 9.471], [6.332, 1.3, 5.139], [9.397, 6.938, 12.526], [5.314, 8.679, 8.347], [4.929, 1.329, 5.993], [4.886, 3.776, 13.04], [8.066, 4.67, 10.442], [0.746, 1.366, 12.763], [9.841, 3.925, 6.866], [6.649, 4.221, 11.076], [3.411, 9.927, 15.162], [1.432, 0.372, 9.544], [1.359, 10.039, 5.386], [8.41, 9.022, 7.333], [3.289, 8.158, 5.566], [5.456, 6.79, 6.362], [8.176, 6.292, 10.527], [3.045, 9.826, 7.579], [9.927, 9.384, 6.904], [4.546, 6.65, 9.937], [8.284, 3.799, 7.328], [6.544, 8.146, 10.75], [1.457, 10.43, 12.757], [10.483, 0.13, 6.031], [7.938, 7.517, 11.601], [7.74, 1.018, 5.914], [6.879, 6.454, 7.057], [4.402, 2.863, 6.073], [0.426, 1.409, 6.901], [0.914, 2.224, 11.372], [3.821, 6.833, 6.345], [3.861, 0.31, 5.303], [7.416, 0.062, 13.927], [9.588, 4.901, 14.275], [8.003, 7.577, 6.728], [0.567, 2.962, 7.292], [3.082, 6.84, 7.824], [0.495, 1.568, 9.873], [7.867, 2.301, 6.9], [8.279, 9.181, 8.925], [9.19, 0.723, 5.16], [6.716, 6.516, 8.676], [3.444, 5.372, 5.719], [4.472, 10.071, 8.352], [1.948, 3.514, 6.718], [9.442, 0.911, 10.032], [4.31, 10.498, 9.881], [2.856, 9.693, 5.948], [8.782, 9.059, 11.407], [9.214, 4.329, 11.585], [3.477, 5.828, 9.043], [7.071, 7.546, 13.031], [8.264, 1.44, 13.751], [8.104, 3.951, 8.92], [0.556, 2.949, 8.91], [3.469, 4.04, 6.668], [1.879, 9.536, 15.518], [7.447, 10.14, 6.695], [9.658, 0.907, 12.941], [6.029, 3.144, 12.123], [8.873, 2.113, 15.031], [2.057, 6.463, 11.651], [0.951, 5.411, 12.352], [3.98, 4.497, 8.173], [5.157, 0.792, 7.526], [1.631, 7.992, 11.521], [5.173, 2.085, 11.191], [5.414, 0.512, 10.964], [7.414, 4.981, 6.632], [8.397, 10.183, 10.204], [6.954, 0.346, 10.484], [7.445, 6.445, 18.711], [5.022, 10.163, 12.258], [7.425, 1.397, 18.602], [7.628, 7.631, 17.142], [3.581, 0.982, 14.763], [9.5, 8.835, 15.111], [7.851, 10.157, 17.568], [10.472, 4.803, 17.862], [9.276, 7.46, 19.146], [9.328, 2.131, 19.034], [2.304, 9.5, 22.852], [0.209, 10.081, 17.848], [2.301, 2.816, 21.327], [2.593, 2.521, 15.59], [5.801, 8.065, 21.332], [9.377, 8.772, 16.998], [4.052, 6.661, 20.846], [5.806, 2.698, 19.197], [9.303, 9.496, 22.857], [7.551, 9.183, 21.04], [2.301, 1.44, 22.799], [5.628, 0.229, 18.609], [2.339, 5.607, 10.21], [4.054, 0.15, 22.424], [6.104, 9.15, 13.645], [0.617, 6.37, 18.732], [2.302, 6.69, 22.802], [0.552, 9.183, 21.036], [0.555, 6.662, 20.845], [2.332, 7.915, 19.234], [0.552, 3.933, 21.034], [5.802, 2.816, 21.327], [7.553, 0.149, 22.425], [2.299, 4.248, 22.853], [7.55, 6.663, 20.846], [7.78, 4.96, 17.457], [4.051, 1.412, 20.843], [7.552, 5.4, 22.425], [0.554, 1.411, 20.841], [9.302, 2.816, 21.326], [7.226, 2.51, 17.006], [5.803, 4.244, 22.856], [5.787, 7.894, 19.025], [4.051, 5.4, 22.428], [7.553, 1.412, 20.842], [6.049, 9.125, 17.367], [0.553, 5.399, 22.424], [9.302, 6.686, 22.8], [0.702, 1.354, 18.645], [4.052, 3.934, 21.039], [2.406, 5.338, 18.81], [9.302, 8.066, 21.331], [4.085, 2.761, 17.066], [4.055, 9.186, 21.035], [9.302, 1.436, 22.795], [5.597, 5.309, 15.76], [2.303, 8.066, 21.33], [4.053, 1.515, 18.724], [0.553, 0.15, 22.423], [1.046, 2.399, 16.873], [3.913, 6.519, 18.739], [2.282, 2.591, 19.263], [5.801, 9.494, 22.861], [5.57, 5.357, 18.695], [9.303, 4.246, 22.854], [2.848, 4.353, 14.898], [5.908, 3.999, 17.221], [4.119, 9.806, 16.67], [2.145, 9.01, 17.459], [5.803, 1.434, 22.794], [7.553, 3.934, 21.037], [5.799, 6.685, 22.802], [2.782, 3.895, 12.697], [1.415, 2.406, 13.827], [9.327, 3.8, 16.216], [6.026, 8.417, 15.477], [1.674, 9.186, 9.904], [1.65, 3.911, 18.061], [3.085, 9.471, 12.38], [2.521, 0.191, 18.565], [3.271, 6.136, 12.687], [3.953, 6.349, 14.918], [10.334, 8.986, 13.166], [0.608, 7.604, 17.161], [3.951, 8.811, 14.1], [3.491, 7.281, 16.928], [7.069, 6.742, 15.442], [7.278, 2.413, 12.875]]}, "structure_after_r2SCAN": {"cell_angstrom": [10.5, 10.5, 28.0], "elements": "Si Si O O O Si O Si Si O O Si O O Si O O O O O O Si O O Si Si Si Si O O O Si O O O O Si O Si O O O O O Si O O O Si O O Si O Si O O Si O O O Si O Si O O O O O Si O Si O Hf O Hf O O O O O O O O O Hf Hf Hf Hf O O O O O O O Hf Hf Hf O O O O O Hf Hf O O O O Hf O Hf O O O Hf O Hf Hf O Hf O O Hf O O O O Hf Hf Hf O Hf O O O O O Hf O Hf O O O Dy O Dy O Li Li Li O O Dy Dy O O O Li O", "tags": "1101001110111000010010110100001001100010000000110111110001011111001110111111111111212121212221121122212222212222121221221212122121211121211112221111111111111111", "positions_angstrom": [[9.848, 5.25, 12.718], [5.799, 7.56, 9.475], [6.332, 1.3, 5.139], [9.458, 6.849, 12.475], [5.314, 8.679, 8.347], [4.929, 1.329, 5.993], [4.916, 3.766, 13.056], [8.088, 4.635, 10.431], [0.709, 1.289, 12.665], [9.841, 3.925, 6.866], [6.693, 4.2, 11.115], [3.322, 9.737, 14.936], [1.394, 0.324, 9.477], [1.359, 10.039, 5.386], [8.41, 9.022, 7.333], [3.289, 8.158, 5.566], [5.456, 6.79, 6.362], [8.22, 6.254, 10.47], [3.045, 9.826, 7.579], [9.927, 9.384, 6.904], [4.532, 6.65, 9.932], [8.284, 3.799, 7.328], [6.546, 8.11, 10.78], [1.477, 10.388, 12.627], [10.483, 0.13, 6.031], [7.999, 7.437, 11.578], [7.74, 1.018, 5.914], [6.879, 6.454, 7.057], [4.402, 2.863, 6.073], [0.426, 1.409, 6.901], [0.91, 2.18, 11.308], [3.821, 6.833, 6.345], [3.861, 0.31, 5.303], [7.373, -0.107, 13.799], [9.541, 4.771, 14.215], [8.003, 7.577, 6.728], [0.567, 2.962, 7.292], [3.082, 6.84, 7.824], [0.483, 1.536, 9.82], [7.867, 2.301, 6.9], [8.279, 9.181, 8.925], [9.19, 0.723, 5.16], [6.716, 6.516, 8.676], [3.444, 5.372, 5.719], [4.472, 10.071, 8.352], [1.948, 3.514, 6.718], [9.426, 0.897, 9.994], [4.311, 10.529, 9.868], [2.856, 9.693, 5.948], [8.815, 8.988, 11.384], [9.253, 4.264, 11.532], [3.473, 5.822, 9.03], [7.107, 7.338, 12.981], [8.251, 1.256, 13.688], [8.104, 3.951, 8.92], [0.556, 2.949, 8.91], [3.469, 4.04, 6.668], [1.798, 9.24, 15.246], [7.447, 10.14, 6.695], [9.635, 0.784, 12.822], [6.063, 3.122, 12.152], [8.932, 1.809, 14.991], [2.046, 6.371, 11.609], [0.977, 5.303, 12.346], [3.98, 4.497, 8.173], [5.157, 0.792, 7.526], [1.605, 7.897, 11.5], [5.185, 2.1, 11.192], [5.421, 0.529, 10.951], [7.414, 4.981, 6.632], [8.409, 10.156, 10.217], [6.966, 0.319, 10.51], [7.363, 6.178, 18.504], [5.003, 10.172, 12.222], [7.344, 1.123, 18.376], [7.546, 7.336, 16.917], [3.432, 0.816, 14.616], [9.406, 8.648, 14.961], [7.756, 9.872, 17.373], [10.377, 4.548, 17.761], [9.2, 7.219, 18.941], [9.245, 1.847, 18.826], [2.228, 9.21, 22.64], [0.15, 9.826, 17.616], [2.226, 2.526, 21.115], [2.521, 2.386, 15.457], [5.726, 7.775, 21.12], [9.289, 8.514, 16.829], [3.976, 6.372, 20.634], [5.739, 2.416, 18.997], [9.228, 9.206, 22.645], [7.476, 8.894, 20.828], [2.226, 1.15, 22.587], [5.543, -0.045, 18.384], [2.309, 5.564, 10.151], [3.978, -0.139, 22.212], [6.072, 8.974, 13.453], [0.555, 6.136, 18.528], [2.227, 6.4, 22.59], [0.477, 8.893, 20.824], [0.479, 6.372, 20.633], [2.262, 7.671, 19.013], [0.476, 3.643, 20.822], [5.726, 2.527, 21.115], [7.478, -0.141, 22.213], [2.224, 3.958, 22.641], [7.475, 6.374, 20.634], [7.734, 4.626, 17.376], [3.975, 1.122, 20.631], [7.477, 5.11, 22.213], [0.479, 1.122, 20.629], [9.227, 2.526, 21.114], [7.124, 2.218, 16.781], [5.728, 3.955, 22.644], [5.714, 7.636, 18.828], [3.976, 5.11, 22.215], [7.478, 1.122, 20.63], [5.956, 8.848, 17.156], [0.477, 5.109, 22.212], [9.227, 6.397, 22.587], [0.624, 1.09, 18.431], [3.977, 3.644, 20.826], [2.344, 5.095, 18.558], [9.227, 7.776, 21.119], [4.031, 2.532, 16.898], [3.98, 8.896, 20.823], [9.227, 1.146, 22.583], [5.658, 5.094, 15.61], [2.228, 7.776, 21.117], [3.982, 1.244, 18.513], [0.478, -0.139, 22.211], [0.967, 2.207, 16.714], [3.85, 6.27, 18.527], [2.211, 2.318, 19.065], [5.726, 9.204, 22.649], [5.484, 5.097, 18.497], [9.227, 3.956, 22.642], [2.85, 4.212, 14.771], [5.85, 3.736, 17.029], [4.023, 9.594, 16.443], [2.065, 8.755, 17.223], [5.728, 1.144, 22.582], [7.477, 3.644, 20.825], [5.724, 6.395, 22.59], [2.808, 3.77, 12.588], [1.346, 2.338, 13.734], [9.276, 3.574, 16.09], [5.93, 8.173, 15.255], [1.537, 9.118, 9.854], [1.521, 3.652, 17.956], [3.101, 9.47, 12.202], [2.441, -0.065, 18.335], [3.294, 6.007, 12.579], [4.049, 6.162, 14.731], [10.442, 8.872, 13.118], [0.541, 7.344, 16.939], [3.922, 8.673, 13.862], [3.482, 7.067, 16.723], [7.124, 6.562, 15.104], [7.279, 2.331, 12.904]]}, "notes_on_the_results": {"known_limit": "Where our DFT code holds a lanthanide's 4f shell in the core, it uses pslibrary's PAW files with an added f projector. That projector was set by agreement with VASP, so a repeat in VASP isn't wholly independent. "}, "run_times": ["melt and quench of 2 cells with the learned potential PET-MAD, 64 runs (160 atoms): 2,082 to 7,195 s each on 4 vCPUs (AMD EPYC, Intel Xeon).", "r²SCAN relaxation in our DFT code, 128 runs (160 atoms): 103 to 866 s each on 16 vCPUs (AMD EPYC, Intel Xeon).", "HSE06 single point in our DFT code, 4 runs (160 atoms): 633 to 886 s each on 16 vCPUs (AMD EPYC, Intel Xeon)."]}